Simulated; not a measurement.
{"formula": "SiS2", "space_group": "P2_1/c", "property": "point defect", "of": {"defect": "F on S's site", "site": ["S", "4e", 0.4054, 0.1372, 0.5843]}, "method": {"name": "HSE06 supercell at one k-point, with the atoms held where r²SCAN left them after a search in PBEsol, and corrected for its size", "program": "VASP 6.6.1, with our DFT code for the band gap and the permittivities, and pydefect 0.10.1 for the correction"}, "notes": ["Only the nearest neighbours are listed, so longer bonds may be left out.", "The remaining notes are on the crystal's structure and ground state.", "The gap in r²SCAN is typically 20 to 30% too narrow, by our tests."], "caution": "Some of these results are doubtful; see the notes after them.", "structure": {"cell": {"a": 7.39, "b": 7.52, "c": 15.081, "beta": 101.89}, "sites": [["Si", "4e", 0.0591, 0.1406, 0.3365], ["Si", "4e", 0.1966, 0.1294, 0.6645], ["Si", "4e", 0.3653, 0.1295, 0.0009], ["S", "4e", 0.0863, 0.611, 0.9036], ["S", "4e", 0.0894, 0.1276, 0.921], ["S", "4e", 0.2242, 0.6228, 0.2308], ["S", "4e", 0.2554, 0.1409, 0.2495], ["S", "4e", 0.4054, 0.1372, 0.5843], ["S", "4e", 0.4143, 0.6184, 0.5713]], "relaxed_in": "r²SCAN", "starting_structure": "a calculated one from the Materials Project"}, "values": {"host_band_gap_eV": 3.86, "stable_charges": [1, 0, -1], "transition_levels": [{"charges": "+1/0", "above_valence_band_eV": 1.91, "below_conduction_band_eV": 1.95}, {"charges": "0/-1", "above_valence_band_eV": 2.76, "below_conduction_band_eV": 1.1}]}, "ground_state": {"method": "r²SCAN", "program": "our DFT code", "energy_above_hull_meV_per_atom": 18, "magnetic_order": "none"}, "notes_on_the_results": {"notes": ["Charges from +1 to −1 were calculated, in a supercell of 72 atoms whose images lie 10.5 Å apart. There, at one mean-value k-point, away from Γ, VASP relaxed 13 defect structures with PBEsol, and then, with r²SCAN, the best at each charge that the defect held. A relaxation stops, often at its first step in the second functional, once it is predicted to gain under 4 meV more in the first or 8 meV in the second, and that gain is counted. One that runs out of steps may have up to 50 meV left. The size correction (after Kumagai and Oba) uses a static permittivity of 5.5 to 6.4 by axis. Of three sites it is on the one that is lowest at a charge of +1, by 0.09 and 0.11 eV in PBEsol. Its other charges were started only there, and on another site its levels may differ. Of the six sites that S has, only three were calculated.", "VASP then ran HSE06 on three of the defect's structures and on the perfect cell, with the atoms held. Those are the states that were stable in r²SCAN or might become so, and the hybrid hasn't tested any other charge. The valence-band top is the perfect cell's highest level, moved by r²SCAN's step from its k-point to the true top, and the gap of 3.9 eV is HSE06's by our DFT code.", "As the Fermi level rises through the gap, the defect's charge goes from +1 to 0, then −1. (+1/0) lies 1.91 eV above the valence-band top and 1.95 eV below the conduction-band bottom. (0/−1) lies 2.76 eV above the valence-band top and 1.10 eV below the conduction-band bottom.", "Counting from the valence-band top, the study from r²SCAN's energies, in the same gap, has (+1/0) at 1.88 eV; (0/−1) at 2.76 eV.", "At a charge of +1, it has 2 Si at 1.84 to 1.89 Å, where S had 2 Si at 2.15 Å, and lies 0.8 Å off the site. At a charge of 0, with one unpaired electron and 51% of the atoms' spin on one Si, it has 1 Si at 1.61 Å, where S had 2 Si at 2.15 Å (of which 1 Si is now 2.82 Å away), and lies 0.8 Å off the site. At a charge of −1, it has 1 Si at 1.67 Å, where S had 2 Si at 2.15 Å (of which 1 Si is now 2.81 Å away), and lies 1.1 Å off the site.", "HSE06 often makes so wide a gap too narrow, by a few tenths of an eV or, in the widest, by over 2 eV, so levels may lie further from one edge or both than is given, and one just inside the true gap may be missed.", "The remaining notes are on the crystal's structure and ground state.", "The crystal lies 18 meV per atom above another structure of this formula, one built by analogy with a form of GeS₂, in space group P2_1/c too, whose strongest bonds, judged by their lengths, form layers.", "Another structure of this formula, a measured one (COD 1010272) in space group Ibam, whose strongest bonds, judged by their lengths, form chains, lies 16 meV per atom below the crystal."], "on_the_method": {"known_error": "Twenty donors' levels were 0.13 eV from measured ones on average, but the eight deeper than 0.1 eV were 0.3 off and the worst 1.2."}}, "run_times": {"this_property": ["Our DFT code, r²SCAN single point (36 atoms, 12 k-points): 10 s on 4 vCPUs (AMD EPYC).", "Our DFT code, HSE06 single point with band energies (36 atoms, 9 k-points, bands at 1 k-point): 1.7 min on 32 vCPUs (AMD EPYC).", "Our DFT code, r²SCAN single point with band energies (36 atoms, 24 k-points, bands at 4 k-points): 14 s on 16 vCPUs (AMD EPYC).", "Our DFT code, r²SCAN DFPT Γ-point phonons, permittivity and Born charges with their ground state (36 atoms, 12 k-points, further k-points of its own for the field's response): 2.0 min on 16 vCPUs (AMD EPYC).", "pydefect, finite-size charge corrections, 14 runs: 2 to 3 s each on 4 vCPUs (AMD EPYC), summing to 38 s.", "Its runs, timed or not, include those on the perfect crystal, and the semilocal search for the defect's structures."]}}